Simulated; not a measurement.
{"formula": "InP", "space_group": "F-43m", "property": "relaxed structure and ground state", "method": {"name": "RPBE", "program": "dft", "in_general": "The crystal is relaxed with density functional theory in a plane-wave PAW code, using RPBE, a GGA functional, with spin. DFT starts from a learned potential's guess (PET-MAD or PET-OMat) where that lies near the starting structure, and from the starting structure too where the guess goes far. A few collinear magnetic orders are tried wherever a moment survives, and the relaxation keeps the starting symmetry unless such an order lowers it. All this is at 0 K, for perfectly ordered crystals, without zero-point energy, spin–orbit coupling, a Hubbard U or long-range dispersion forces."}, "structure": {"cell": {"a": 6.017}, "sites": [["In", "4a", 0, 0, 0], ["P", "4c", 0.25, 0.25, 0.25]], "relaxed_in": "RPBE", "starting_structure": "a measured one from the Crystallography Open Database", "before_relaxation": {"space_group": "F-43m", "cell": {"a": 5.869}, "sites": [["In", "4a", 0, 0, 0], ["P", "4c", 0.25, 0.25, 0.25]]}}, "values": {"volume_Å3_per_atom": 27.22, "density_g_per_cm3": 4.45, "formation_energy_eV_per_atom": -0.247, "band_gap_eV": 0.42, "least_direct_gap_eV": 0.42, "magnetic_order": "none"}, "measured": ["Measured at an unlisted temperature: a = 5.869 Å (Wyckoff, Crystal Structures, volume 1, 1963; COD 9008852). The relaxed volume is 7.8% larger."], "notes_on_the_results": {"notes": ["Relaxed InP: space group F-43m, 2 atoms in the primitive cell, 27.22 Å³ per atom, 4.45 g/cm³", "Neighbours: In has 4 P at 2.61 Å [InP₄ tetrahedron]. P has 4 In at 2.61 Å.", "Formation energy: −0.247 eV per atom, from tetragonal In (space group I4/mmm) and black P (space group Cmce; measured enthalpies start from red P or else from white P, which lies higher).", "Magnetism: no moments survive from a start with parallel spins.", "Band gap (RPBE): 0.42 eV, direct, at Γ."]}, "run_times": {"this_calculation": ["RPBE single point, 2 runs (2 atoms): 1 s (6×6×6 k-mesh, spin-polarised) and 1 s (9×9×9 k-mesh) on 4 vCPUs (Intel Xeon).", "RPBE relaxation (2 atoms, 7×7×7 k-mesh, 5 steps): 3 s on 4 vCPUs (Intel Xeon).", "RPBE single point with band energies, 2 runs (2 atoms, 432 k-points): 1 s (bands at 2 k-points) and 2 s (bands at 83 k-points) on 4 vCPUs (Intel Xeon).", "Together these used 32 vCPU-seconds."]}}